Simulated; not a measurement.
{"formula": "Cs2CuBr7", "space_group": "I4/mmm", "property": "orbital make-up of the electronic states", "method": {"name": "r²SCAN+rVV10, with Löwdin's projections of the states", "program": "our DFT code", "known_error": "In our tests on 61 crystals, our DFT code and VASP agreed within 0.05 eV on a centre and 1 point on a share nine times in ten, but another choice of orbitals often changes a share by 10 to 60% of itself, and typically moves a centre by 0.1 eV, or by 0.3 for an early metal's d and 0.7 for a metal's p."}, "notes": ["Our DFT code projects the states on free atoms' orbitals, made orthogonal by Löwdin's method, and our own script averages over energy, so counts and shares are approximate.", "A shell's centre is the mean energy of the middle 80% of its filled states, over all its element's atoms, and its marks are the means around their 10% and 90% points. Its count includes its share of the bonds, so a formally empty shell has one too.", "Energies are from the valence-band top, and states are counted down to −12 eV, or −17 for Cs 5p and Br 4p. A shell may have gaps between its marks, so its centre is a mean and needn't be a level. Weight in a distant band can pull a mark far out, and the centre too.", "The shares of the highest filled and the lowest empty state are means over any states that are degenerate with them. Those within 0.3 eV can differ, since a flatter band nearby can outweigh that state.", "The rest of the states lies in shells that aren't named, such as most elements' outer s, or in no orbital, as between the atoms. Most metals' empty p shells aren't projected on, so their neighbours' counts and shares take in part of that weight.", "The empty d shell of Cs isn't projected on, so the other atoms' shares take in part of that weight.", "These states are calculated without spin–orbit coupling, which would split Br 4p and Cs 5p.", "The remaining notes are on the crystal's structure and ground state.", "r²SCAN+rVV10 puts Cu's and Ag's filled d levels too high, so such a compound's gap is typically 1 to 2 eV too narrow, and can close."], "values": {"filled_shells": {"Cs 5p": {"electrons_per_atom": 6.0, "centre_eV": -6.89, "lower_mark_eV": -6.9, "upper_mark_eV": -6.8}, "Cu 3d": {"electrons_per_atom": 9.4, "centre_eV": -2.64, "lower_mark_eV": -3.9, "upper_mark_eV": -1.1}, "Br 4p": {"electrons_per_atom": 5.3, "centre_eV": -1.73, "lower_mark_eV": -4.3, "upper_mark_eV": -0.4}}, "shares_within_0.3_eV_of_the_valence_band_top_percent": {"Br 4p": 97, "Cu 3d": 1, "the rest": 2}, "shares_within_0.3_eV_of_the_conduction_band_bottom_percent": {"Br 4p": 72, "Cu 3d": 25, "the rest": 2}, "shares_of_the_highest_filled_state_percent": {"Br 4p": 98, "the rest": 2}, "shares_of_the_lowest_empty_state_percent": {"Br 4p": 67, "Cu 3d": 29, "the rest": 3}}, "structure": {"cell": {"a": 7.82, "c": 11.05}, "sites": [["Cs", "4d", 0, 0.5, 0.25], ["Cu", "2a", 0, 0, 0], ["Br", "2b", 0, 0, 0.5], ["Br", "4e", 0, 0, 0.2697], ["Br", "8h", 0.2118, 0.2118, 0]], "relaxed_in": "r²SCAN+rVV10", "starting_structure": "a calculated one from the Alexandria database"}, "ground_state": {"method": "r²SCAN+rVV10", "program": "our DFT code", "energy_above_hull_meV_per_atom": 11, "magnetic_order": "none"}, "notes_on_the_results": {"notes": ["The highest energy at which Cs 5p holds most of the states is −6.83 eV, and the next band begins 1.70 eV above that."]}, "run_times": {"this_property": ["Our DFT code, r²SCAN+rVV10 single point with density of states (10 atoms, 6×6×6 k-mesh, 10×10×10 k-mesh for the density of states): 11 s on 16 vCPUs (AMD EPYC)."]}}